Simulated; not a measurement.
{"formula": "LaRu2Zn2C", "space_group": "P4/mmm", "property": "Mössbauer parameters", "of": {"nucleus": "99Ru"}, "method": {"name": "r²SCAN", "program": "dft", "known_error": "In our tests its isomer shifts missed 11 measured ones by 0.06 mm/s on average, of a range of 1.9."}, "notes": ["The parameters are for atoms at rest. Velocities are for the γ ray of 89.4 keV. The coupling is eQVzz, for the excited level's tabulated quadrupole moment Q of +231 mb (Stone, IAEA, INDC(NDS)-0833, 2021).", "The isomer shift is against Ru metal, from the density at the nucleus by a straight line that is fitted to the measured shifts of 11 sites. Four of those are complex ions, which we calculated in salts of our own choice. We haven't compared this nucleus's calculated couplings with measured ones."], "structure": {"cell": {"a": 4.111, "c": 5.609}, "sites": [["La", "1a", 0, 0, 0], ["Ru", "2e", 0, 0.5, 0.5], ["Zn", "2h", 0.5, 0.5, 0.2245], ["C", "1b", 0, 0, 0.5]], "relaxed_in": "r²SCAN", "starting_structure": "a calculated one from the Alexandria database"}, "values": {"sites": {"Ru": {"isomer_shift_mm_per_s": -0.32, "quadrupole_coupling_mm_per_s": 0.68, "Vzz_1e21_V_per_m2": 8.8, "asymmetry": 0.43, "Vzz_axis": "along c"}}}, "ground_state": {"method": "r²SCAN", "program": "dft", "energy_above_hull_meV_per_atom": 0, "magnetic_order": "none"}, "notes_on_the_results": {"notes": ["By Löwdin's projections, Ru's d orbitals hold 7.46 electrons, and dxy + dx²−y² − (dxz + dyz)/2 − dz² is −0.34, with z along the axis of Vzz. These counts move charge from anions to cations, so they compare only between sites with like neighbours, and to about 0.03 electron. A positive imbalance makes Vzz more positive, but uneven p orbitals, which aren't counted, often outweigh it."]}, "run_times": {"this_property": ["r²SCAN single point with electric field gradients (6 atoms, 3,920 k-points): 13 s on 16 vCPUs (AMD EPYC).", "r²SCAN single point with electric field gradients (6 atoms, 1,936 k-points): 23 s on 4 vCPUs (AMD EPYC).", "r²SCAN single point (6 atoms, 864 k-points): 17 s on 4 vCPUs (AMD EPYC).", "Together these used 6.1 vCPU-minutes."]}}